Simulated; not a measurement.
{"formula": "Mg3Pd12Te", "space_group": "P4/mmm", "property": "orbital make-up of the electronic states", "method": {"name": "r²SCAN, with Löwdin's projections of the states", "program": "our DFT code", "known_error": "In our tests on 61 crystals, our DFT code and VASP agreed within 0.05 eV on a centre and 1 point on a share nine times in ten, but another choice of orbitals often changes a share by 10 to 60% of itself, and typically moves a centre by 0.1 eV, or by 0.3 for an early metal's d and 0.7 for a metal's p."}, "notes": ["Our DFT code projects the states on free atoms' orbitals, made orthogonal by Löwdin's method, and our own script averages over energy, so counts and shares are approximate.", "A shell's centre is the mean energy of the middle 80% of its filled states, over all its element's atoms, and its marks are the means around their 10% and 90% points. Its count includes its share of the bonds, so a formally empty shell has one too.", "Energies are from the Fermi level, and states are counted down to −12 eV, or −17 for Te 5s and Te 5p. A shell may have gaps between its marks, so its centre is a mean and needn't be a level. Weight in a distant band can pull a mark far out, and the centre too.", "Densities of states are of both spins, and are converged to about 5%, except beside narrow peaks and in dips. Those at the Fermi level are averaged over about 0.1 eV, so beside a steep edge they take in its tail.", "The rest of the states lies in shells that aren't named, such as most elements' outer s, or in no orbital, as between the atoms. Most metals' empty p shells aren't projected on, so their neighbours' counts and shares take in part of that weight.", "These states are calculated without spin–orbit coupling, which would split Te 5p."], "values": {"filled_shells": {"Pd 4d": {"electrons_per_atom": 9.4, "centre_eV": -2.6, "lower_mark_eV": -4.4, "upper_mark_eV": -0.8}, "Te 5s": {"electrons_per_atom": 1.8, "centre_eV": -12.34, "lower_mark_eV": -13.7, "upper_mark_eV": -2.5}, "Te 5p": {"electrons_per_atom": 3.8, "centre_eV": -5.47, "lower_mark_eV": -7.0, "upper_mark_eV": -1.4}}, "states_at_the_fermi_level_per_eV_per_atom": 0.91, "mean_states_per_eV_per_atom_in_ranges_from_the_fermi_level": {"−1.5 to 0 eV": 1.26, "−0.3 to 0 eV": 0.97, "0 to 0.3 eV": 0.62, "0 to 1.5 eV": 0.34}, "shares_at_the_fermi_level_percent": {"Pd 4d": 78, "Te 5p": 5, "the rest": 17}, "states_at_the_fermi_level_per_eV_per_atom_of_its_element": {"Pd 4d": 0.95, "Te 5s": 0.033, "Te 5p": 0.71}}, "structure": {"cell": {"a": 3.961, "c": 15.845}, "sites": [["Mg", "1a", 0, 0, 0], ["Mg", "2g", 0, 0, 0.244], ["Pd", "1c", 0.5, 0.5, 0], ["Pd", "1d", 0.5, 0.5, 0.5], ["Pd", "2h", 0.5, 0.5, 0.2461], ["Pd", "4i", 0, 0.5, 0.1224], ["Pd", "4i", 0, 0.5, 0.3697], ["Te", "1b", 0, 0, 0.5]], "relaxed_in": "r²SCAN", "starting_structure": "a calculated one from the Alexandria database"}, "ground_state": {"method": "r²SCAN", "program": "our DFT code", "energy_above_hull_meV_per_atom": 43, "magnetic_order": "none"}, "notes_on_the_results": {"notes": ["Within 1.5 eV of the Fermi level the density of states, per eV and atom and averaged over about 0.1 eV, is highest (2.23) at the lower end of that range. Within 1.5 eV of the Fermi level it is lowest (0.21) at the upper end of that range."]}, "run_times": {"this_property": ["Our DFT code, r²SCAN single point with density of states (16 atoms, 243 k-points, 1,445-point k-mesh for the density of states): 21 s on 16 vCPUs (AMD EPYC)."]}}